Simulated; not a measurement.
{"material": "Fm-3m Fe₃Si(100) on P4/mmm TiAl(001)", "family": "joints between two conductors", "design": {"substrate": "TiAl", "film": "Fe3Si", "fit": 1}, "method": "One abrupt interface between two stoichiometric slabs in vacuum, at 0 K, with the film strained to the substrate. Indices are on the axes of each space group's standard setting. Each crystal was relaxed beforehand in r²SCAN+rVV10 in VASP. The learned potential PET-MAD ranked its faces and endings, and with D3 chose the arrangement, and but for magnetic metals and some other magnets set the film's thinning and inner displacements and each slab's far face, which DFT holds as they are. r²SCAN+rVV10 in our DFT code (PAW, 480 eV, dipole correction) relaxed up to 6 Å on each side of the interface, and the same atoms of each slab alone, for up to three pairs of endings. The values are those of the pair with the highest work of separation less the cost of its two cuts, which is the potential's less what the bare slabs gain in DFT.", "check_against_measurements": {"summary": "The works were compared with published values for 30 pairs. The 6 pairs of solid elements, whose values rest on estimated surface energies, were 0.27 J/m² off (root mean square), but the 24 of a metal on a carbide, nitride or boride, mostly measured as liquid drops and then raised by 28% (the median by which the solid metals' calculated surface energies exceed their liquids' measured surface tensions), were 1.3 J/m² too high on average, and their differences hardly beat predicting none (1.15 against 1.26 J/m²). The work functions of 41 faces, nearly all of elements, were 0.31 eV off, and 0.11 eV too low on average. Works between other compounds, and the distance, are unchecked. About a fifth of the library was added after this comparison: most of its magnets, ordered alloys and semimetals, every crystal of over 24 atoms, and those with Pr, Nd or a noble gas.", "properties": {"work of separation": {"bar": "missed, with an error in a change of 1.18 J/m², against a bar of 0.45 and 1.44 for predicting no change", "least_change_taken_as_resolved": "1.45 J/m²"}, "contact potential": {"bar": "missed, with an error in a change of 0.41 eV, against a bar of 0.30 and 0.82 for predicting no change", "least_change_taken_as_resolved": "0.45 eV"}}}, "warnings": ["r²SCAN often makes a magnetic metal's moments too large, as it may Fe₃Si's.", "Nothing tests how far the two crystals would react in time, or whether this interface could be grown. Other faces, endings or oxygen contents can give very different values."], "substrate": {"formula": "TiAl", "space_group": "P4/mmm", "lattice_lengths_A": [2.806, 2.806, 4.061], "face": "(001)", "cells_in_the_ending": 1, "outer_planes_before_relaxing": "Ti, Al at 2.0 Å", "on_the_relaxed_bare_face": "each element's outermost atom lies at a depth of 0.0 Å for Ti and 1.9 Å for Al", "bare_work_function_eV": 4.7}, "film": {"formula": "Fe3Si", "space_group": "Fm-3m", "lattice_lengths_A": [5.609, 5.609, 5.609], "face": "(100)", "cells_in_the_ending": 1, "outer_planes_before_relaxing": "Fe₂, FeSi at 1.4 Å, Fe₂ at 2.8 Å", "on_the_relaxed_bare_face": "each element's outermost atom lies at a depth of 0.0 Å for Fe and 1.5 Å for Si", "note": "The lattice lengths are the unstrained crystal's, and the bare levels the strained film's.", "bare_work_function_eV": 4.25}, "fit": "1 cell of Fe₃Si(100) on 2 of TiAl(001), with [01-1] along [110], in 15.7 Å² and 32 atoms; the film is strained by +0.1% and +0.1% in the plane and −0.1% along its normal", "values": {"work_of_separation_J_per_m2": 5.46, "shortest_distance_across_A": 2.53, "contact_potential_eV": -0.45}, "standard_errors": {}, "definitions": {"work_of_separation_J_per_m2": "The energy to part the interface into two relaxed slabs, with the film still strained.", "shortest_distance_across_A": "The shortest distance between an atom of the substrate and one of the film.", "contact_potential_eV": "The film's work function less the substrate's, on the bare faces that join."}, "search": ["the learned potential PET-MAD, with D3's dispersion, relaxed 32 placings of 4 pairs of endings, and has a work of separation of 7.27 J/m² for this one", "TiAl ends, before relaxing and in one cell of its face, in Ti, Al at 2.0 Å", "Fe₃Si ends, before relaxing and in one cell of its face, in Fe₂, FeSi at 1.4 Å, Fe₂ at 2.8 Å", "the potential has no spin, and was given Cr in place of Fe", "in the search, magnetic Fe₃Si kept its bulk's structure throughout"], "other_endings": ["in the same DFT with Fe₃Si ending in FeSi, Fe₂ at 1.4 Å, FeSi at 2.8 Å, which ranks 0.16 J/m² behind: contact potential −0.74 eV and work of separation 5.30 J/m², with a bare work function of 3.97 eV for Fe₃Si and Fe–Ti nearest across (its joined cell's furthest atom, of Si, moved 0.08 Å)", "in the same DFT with TiAl ending in Al, Ti at 2.0 Å, which ranks 0.60 J/m² behind: contact potential +0.09 eV and work of separation 4.84 J/m², with a bare work function of 4.16 eV for TiAl and Fe–Al nearest across (its joined cell's furthest atom, of Si, moved 0.04 Å; less sure, for a change of magnetic state)"], "bonding": "shortest distance across 2.53 Å (Fe–Ti, the film's atom first); contacts within 1.17 times their covalent radii and 0.7 Å of both atoms' shortest: Fe–Ti 57.1 per nm² at 2.53–2.99 Å, Si–Ti 6.3 per nm² at 2.94 Å", "magnetism": ["bulk Fe₃Si is ferromagnetic, with 2.1 to 2.6 µB on Fe and 6.5 µB for each formula unit, which came lowest from 10 collinear starts in VASP's r²SCAN before it was relaxed, by 89 meV for each magnetic atom; longer and non-collinear orders weren't tried, and the real crystal's may differ", "in our DFT code's spheres, which differ from VASP's, its magnetic atoms nearest the interface have 1.6 µB on Fe, against 3.0 µB on Fe at the bare face; inside the slab they have 2.0 to 2.6 µB on Fe", "with spins started as in the bulk, the joined cell has 31.1 µB, and its parts 35.2"], "moments_of_the_structures_atoms_bohr_magnetons": [0.0, -0.0, -0.01, 0.15, 0.01, -0.51, 0.0, 0.0, -0.01, 0.14, 0.01, -0.56, 3.01, -0.04, 2.2, 2.2, 2.62, -0.09, 2.15, 2.15, 2.65, -0.09, 2.02, 2.02, 2.63, -0.1, 2.09, 2.09, 2.71, -0.1, 1.62, 1.62], "structure": {"cell_A": [[2.806, 2.806, 0.0], [-2.806, 2.806, 0.0], [0.0, 0.0, 38.4]], "symbols": "Al Ti Al Ti Al Ti Al Ti Al Ti Al Ti Fe Si Fe Fe Fe Si Fe Fe Fe Si Fe Fe Fe Si Fe Fe Fe Si Fe Fe", "substrate_atoms": 12, "positions_from_the_learned_potential_A": [[1.4, 1.4, 7.12], [2.8, 2.81, 9.03], [1.4, 1.4, 11.07], [-0.0, 5.61, 13.08], [1.4, 1.4, 15.04], [-0.0, 5.61, 17.09], [1.4, 4.21, 7.12], [-0.0, 2.81, 9.03], [1.4, 4.21, 11.07], [-0.0, 2.81, 13.08], [-1.4, 1.4, 15.04], [-0.0, 2.81, 17.08], [0.0, 5.61, 31.28], [0.0, 2.8, 31.28], [1.41, 4.21, 29.88], [-1.4, 4.21, 29.88], [0.0, 2.8, 28.48], [0.0, 5.61, 28.48], [-1.4, 4.21, 27.08], [1.41, 4.21, 27.08], [0.0, 5.61, 25.68], [0.0, 2.8, 25.68], [1.41, 4.21, 24.28], [-1.4, 4.21, 24.28], [0.0, 2.8, 22.88], [0.0, 5.61, 22.88], [-1.4, 4.21, 21.48], [1.41, 4.21, 21.48], [0.0, 5.61, 20.07], [0.0, 2.8, 20.07], [1.41, 4.21, 18.67], [-1.4, 4.21, 18.67]], "relaxed_positions_A": [[1.4, 1.4, 7.12], [2.8, 2.81, 9.03], [1.4, 1.4, 11.07], [-0.0, 5.61, 13.06], [1.4, 1.4, 15.07], [-0.01, 5.61, 17.11], [1.4, 4.21, 7.12], [-0.0, 2.81, 9.03], [1.4, 4.21, 11.07], [-0.0, 2.81, 13.06], [-1.41, 1.4, 15.07], [-0.0, 2.8, 17.13], [-0.0, 5.61, 31.28], [-0.0, 2.8, 31.28], [1.4, 4.21, 29.88], [-1.4, 4.21, 29.88], [-0.0, 2.8, 28.48], [-0.0, 5.61, 28.48], [-1.4, 4.21, 27.08], [1.4, 4.21, 27.08], [-0.0, 5.61, 25.68], [-0.0, 2.8, 25.68], [1.4, 4.21, 24.28], [-1.4, 4.21, 24.28], [-0.0, 2.8, 22.89], [-0.0, 5.61, 22.89], [-1.4, 4.21, 21.5], [1.4, 4.21, 21.5], [-0.0, 5.61, 20.1], [-0.0, 2.8, 20.07], [1.4, 4.21, 18.7], [-1.4, 4.21, 18.7]], "largest_force_eV_per_A": 0.045}, "run_times": ["structure search with the learned potential PET-MAD and D3 (32 atoms): 159 s on 16 vCPUs (AMD EPYC).", "r²SCAN+rVV10 relaxation of a slab in our DFT code, 7 runs (12 to 32 atoms): 30 to 302 s each on 16 vCPUs (Intel Xeon).", "r²SCAN+rVV10 single point of a slab in our DFT code, 7 runs (12 to 32 atoms): 26 to 317 s each on 16 vCPUs (Intel Xeon)."]}